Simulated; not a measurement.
{"film": "amorphous In–Zn oxide (In:Zn = 1:1)", "defect": "one added Cl", "series": "Added Cl atoms in amorphous In–Zn oxide (In:Zn = 1:1), from site to site", "method": "Plane-wave PAW DFT in our DFT code, at the one k-point (¼, ¼, ¼) and at the film's own fixed lattice. r²SCAN found the structures, with the middle of a smooth cutoff at 330 eV in the searches and then at 540 eV. HSE06, DD-PBE0 and HISS are single points at those structures, at 510 eV. DD-PBE0 has 1/ε∞ = 0.248 of exact exchange, by the film's calculated ε∞, and HISS is a double range-separated hybrid. An even number of electrons was relaxed without spin, and then tested for a lower magnetic state in r²SCAN, but not in the hybrids. \"HSE06, relaxed\" is no single point, but has each structure converged again in HSE06. At each charge DFT relaxed starting structures about the site. Where a first round of those gave a form of the wanted sort, with an even number of electrons, a learned potential proposed more. The lowest form of that sort was taken, which needn't be the lowest in the cell. Where hops were searched, it then settled, step by step, into any lower minimum that it reaches with its charge kept, either over less than 0.2 eV or, if that minimum is no hop away, by a way no higher than its lowest hop. The film wasn't annealed about it. Only the ion Cl⁻ was searched, between the film's atoms or in the place of an O that it pushes out. The first starts lay within about 3.5 Å of the chosen O, and were followed wherever they relaxed to. A formation energy has the Fermi level at the same method's conduction edge, counts Cl from ½Cl₂ at rest, and has Kumagai and Oba's correction for a charge's images. The edges are from a 2×2×2 mesh through Γ. Electrons that spread over more than a quarter of the atoms are the band's, and give no value. Atoms' charges and spins, lengths and harmonic wavenumbers are r²SCAN's, the last with all but the defect's own atoms held. A free energy adds the ideal gases, those atoms' modes and an O₂'s spin states, less the chosen O's three modes for each O of the film that those atoms include or replace, and no other change in the film's vibrations or edges. To see whether the glass itself had relaxed, each of r²SCAN's forms was undone and relaxed, which can miss a gain. A form one hop away wasn't, and may include one. It's the end of a hop that was recorded, and others may end lower. In, Ga and Zn count as bonded to O, F or N within 2.65, 2.35 and 2.5 Å, and to Cl within 0.35 more. Two anions are bonded within 2.1 Å, or 2.3 with Cl. A metal's count of O leaves out an added O₂. Its bond to O is broken or made if it passes that length by 0.15 Å on both sides. Coordinates are in Å from the middle of the defect's anions, or from the O that has most of a lone hole, as are a form's distances to the chosen site and to other forms. The film's change leaves out any atom that is added or taken out, with its bonds.", "film's_making": "The film is modelled by 7 cubic, periodic and stoichiometric cells of 162 atoms, with no surface and no hydrogen of their own. A learned potential cooled each from a melt, at 10 K/ps from 1,900 to 700 K, at no pressure. 5 more of this film's cells were dropped for beginning to crystallise. r²SCAN relaxed the cells to zero pressure, though a cube keeps a shear stress of about 1 GPa, and aged them: it put a vacancy (neutral, and +2) or a proton at each O, or a hydride beside each metal atom, relaxed, undid that and relaxed again, and kept any form that was over 0.04 eV lower with no O–O or metal–metal bond. A wider search can still find lower ones. A sputtered or ALD film isn't made so, and its structure may differ.", "known_errors": "At 30 sites of ten such defects in three compositions, r²SCAN's search was repeated with up to twice the starts and other random shakes. Of their 55 forms, 51 kept their energy within 0.05 eV. The other four differed by 0.3 to 0.5 eV (20 to 35% of r²SCAN's mean gap), two each way, so a search can miss a lower form. In cells four times as large, relaxed again in r²SCAN at the lower cutoff and with no new search, 55 formation energies moved by 0.13 eV, and 39 levels by 0.12 (root mean squares; both about 9% of that gap). Those of charged added O, of two holes and of two trapped electrons moved by up to 0.5. At the same structures, 16 r²SCAN levels differed in VASP by 0.04 eV, and 47 formation energies by 0.08 (root mean squares; 3 and 6% of that gap).", "lab_check": "No energy or level of this defect in an amorphous film was compared with a measurement, so those and their trends with composition are unchecked. In crystals, the enthalpies of making ZnCl₂, GaCl₃ and InCl₃ from their metals' oxides and Cl₂, with O₂ given off, were compared with measured ones, at 298 K and with r²SCAN's harmonic modes. HSE06's were 0.06 eV off for each Cl (a root mean square; 25% of these small enthalpies), within our bar of 0.2 eV, r²SCAN's 28%, DD-PBE0's 24% and HISS's 9%. HSE06's changes between metals were off by 12% of the measured changes, within our bar of 50%. None has dispersion, which would lower these open crystals, so errors may cancel there. HSE06's gap of amorphous InGaZnO₄ is 21% under measured ones, and DD-PBE0's and HISS's are 8 to 9% over.", "cell": {"atoms": "In36 Zn36 O90", "side_Å": 12.79, "film's_density_g/cm³": 6.32}, "site": "cell 5, site 97, an O that was chosen at random, apart from its cell's others", "cell's_gap_eV": {"r²SCAN": 0.99, "HSE06": 2.07, "DD-PBE0": 2.74, "HISS": 2.95, "HSE06, relaxed": 2.12}, "calculated_static_permittivity_in_the_correction": 14.6, "charges": [{"charge": "−1", "starting_structures": "45", "it_is": "a chloride ion", "its_anions": [{"atom": "Cl", "its_metals_(and_how_many_O_each_has)": "In at 2.41 Å (5 O), Zn at 2.61 Å (4 O), Zn at 2.80 Å (4 O)", "Bader_charge_e": -0.68}], "from_the_chosen_site_Å": 6.72, "film's_change": {"furthest_move": "In by 0.52 Å", "move_over_0.5_Å": "1 In", "bonds_broken": "1 In–O and 1 Zn–O", "bonds_made": "1 In–O and 2 Zn–O"}, "atoms_within_3.5_Å_xyz": "Cl 0.00 0.00 0.00; In -2.39 0.28 -0.17; Zn 2.27 0.20 1.28; O 2.72 0.04 -0.68; Zn 1.75 1.47 -1.61; O 1.28 -1.34 2.25; O -2.22 -1.68 -1.28; Zn -0.54 -2.71 -1.38; O -2.58 -1.16 1.52; O 1.02 2.98 -0.66; O -2.18 2.15 -1.09; In -0.86 -1.48 2.80; O 1.71 1.67 2.35; Zn 0.92 2.95 1.31; In 2.43 -1.99 -1.41; O 0.71 -1.98 -2.74; O 0.97 -3.31 -0.23; O 0.57 1.27 -3.18", "its_own_atoms'_wavenumbers_cm⁻¹": [320, 140, 110], "formation_energy_eV": {"r²SCAN": -1.03, "HSE06": -0.85, "DD-PBE0": -1.17, "HISS": -1.36, "HSE06, relaxed": -0.91}, "of_which_the_images'_correction_in_r²SCAN_eV": 0.09, "to_add_for_a_free_energy_eV": {"against": "1 bar of Cl₂", "100 °C": 0.33}}], "note_on_the_runs": "A run of rough relaxations has up to four, with the time of all and the steps of the longest.", "run_times": ["rough r²SCAN relaxations of a search, in our DFT code, 13 runs (162 to 163 atoms): 75 to 2,934 s each on 4 vCPUs (AMD EPYC, Intel Xeon).", "relaxations with a learned potential, and not DFT (163 atoms): 7 s on one shared H100.", "r²SCAN relaxation and single point, in our DFT code (163 atoms): 181 s on 8 vCPUs (AMD EPYC).", "single points in HSE06, DD-PBE0, HISS, with the search for lower states, in our DFT code (163 atoms): 46 s on one H100.", "HSE06 relaxation and single point, in our DFT code (163 atoms): 26 s on one H100.", "r²SCAN force constants by finite differences, in our DFT code, 2 runs (162 to 163 atoms): 505 to 519 s each on 8 vCPUs (Intel Xeon).", "the molecule Cl₂ in each method, with its modes, in our DFT code (2 atoms): 231 s on 8 vCPUs (Intel Xeon).", "rough r²SCAN relaxations of a search, in our DFT code (162 atoms): 44 s on 8 vCPUs (AMD EPYC).", "r²SCAN relaxation and single point, in our DFT code (162 atoms): 14 s on one H200.", "single points in HSE06, DD-PBE0, HISS, with the search for lower states, in our DFT code (162 atoms): 38 s on one H200.", "HSE06 relaxation and single point, in our DFT code (162 atoms): 26 s on one H200.", "single points in r²SCAN, HSE06, DD-PBE0, HISS, with the search for lower states, in our DFT code (162 atoms): 119 s on one H200.", "single points in HSE06, with the search for lower states, in our DFT code (162 atoms): 34 s on one H200."]}